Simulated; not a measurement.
{"formula": "Ba4La2Cu6O13", "space_group": "Fmmm", "property": "a calculation that gave no result", "of": {"calculation": "magnetocrystalline anisotropy", "settings": {"functional": "r2SCAN", "self-consistent": false}}, "method": {"name": "magnetocrystalline anisotropy, for the crystal as relaxed in r²SCAN+U (U = 3 eV on Cu)", "program": "dft"}, "notes": ["The remaining notes are on the crystal's structure and ground state.", "In our tests on ten oxides and oxychlorides of divalent Cu, the gap in r²SCAN with a U missed measured ones by 0.4 eV on average, and was from 1.0 too narrow to 0.4 too wide.", "r²SCAN+U can choose the wrong magnetic order, or give one to a crystal that really has none."], "structure": {"cell": {"a": 7.794, "b": 7.945, "c": 23.758}, "sites": [["Ba", "16n", 0.2427, 0, 0.0941], ["La", "8d", 0.25, 0, 0.25], ["Cu", "8h", 0, 0.2366, 0], ["Cu", "16m", 0, 0.2482, 0.3258], ["O", "4a", 0, 0, 0], ["O", "8i", 0, 0, 0.182], ["O", "8i", 0, 0, 0.3151], ["O", "16j", 0.25, 0.25, 0.1838], ["O", "16m", 0, 0.2259, 0.4245]], "relaxed_in": "r²SCAN+U (U = 3 eV on Cu)", "starting_structure": "a calculated one from the Materials Project"}, "ground_state": {"method": "r²SCAN+U", "program": "dft", "energy_above_hull_meV_per_atom": 0, "magnetic_order": "antiferromagnetic"}, "notes_on_the_results": {"notes": ["The anisotropy is not settled, since the spins' response to spin–orbit coupling could not be solved in second variation. Self-consistent runs, which don't need that response, weren't made."]}, "run_times": {"this_calculation": ["r²SCAN single point with force-theorem magnetic anisotropy, stopped by an error (25 atoms, 25 k-points, spin-polarised): 77 s on 16 vCPUs (AMD EPYC).", "r²SCAN single point (25 atoms, 25 k-points, spin-polarised): 2.0 min on 4 vCPUs (AMD EPYC).", "r²SCAN single point (25 atoms, 75 k-points, spin-polarised): 52 s on 16 vCPUs (AMD EPYC).", "pymatgen, Ewald sums of magnetic dipoles: 1 s on 4 vCPUs (AMD EPYC).", "Together these used 42 vCPU-minutes."]}}